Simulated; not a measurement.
{"material": "amorphous SiO₂/largely crystalline HfO₂ with an oxide layer of 50% Lu and 50% V", "family": "dipole layers between amorphous silica and largely crystalline hafnia", "design": {"dopant": "V", "codopant": "Lu", "share": 50}, "added_cations_1e14_per_cm2": {"Lu": 3.63, "V": 3.63}, "method": "Learned potentials made this structure. NEP89 quenched the two films, and PET-MAD relaxed them, and then, with every mass set to 25 u, melted the middle of the stack at 5000 K, held it at 3200 K for 4.5 ps, cooled it to 1400 K in 9 ps and then to 100 K, and relaxed it. r²SCAN at 500 eV (PAW, Γ point, dipole correction) then relaxed it for up to 12 steps, towards 0.12 eV/Å. Atoms tagged 0 stayed where the potentials put them, and those tagged 2 moved as one body. The undoped stacks' and crystalline oxides' values were calculated beforehand in the DFT code, with the same PAW files. A threshold shift is the vacuum step of a blank, which is the same stack with a layer of HfO₂, less this stack's.", "check_against_measurements": "This method missed its check: for six elements, differences between mean shifts were 0.32 V off, where 0.25 was allowed and predicting no change gives 0.44. That supports a large change's direction, and not its size. The other quantities are unchecked. No measured shift was compared for Lu. No measured shift was compared for V.", "limits": "There is no silicon channel, gate metal or fixed charge, and the layer was put at the interface by hand. The potentials have no explicit long-range electrostatics. PET-MAD's energies favour large dipoles more than r²SCAN's do, so it probably exaggerates differences between layers. The slab's free faces can set its gap. The melt's height is fixed by an assumed volume for each oxide, which the added thickness mostly repeats.", "note": "This is one small glass. Its step scatters from glass to glass by 0.6 to 1.2 V, depending on the layer, so only the mean of many is a prediction. A state's shares are as the DFT code divides it among the atoms, and another division would give other shares.", "zero_of_the_shifts": "The blank only adds HfO₂ to HfO₂, which should shift nothing, yet its vacuum step lies 0.26 ± 0.05 V from that of the stack with no layer, for an unknown cause. So the zero of these shifts is unsure by about that much, and those from the blank were mostly more negative than the measured ones. This layer's mean shift is negative from the blank and positive from the stack with no layer, so the calculation doesn't show which way it moves a threshold.", "threshold_shift_of_all_cells_V": {"mean": -0.132, "standard_error": 0.076, "cells": 128, "mean_from_the_stack_with_no_layer": 0.132}, "r2SCAN": {"vacuum_step_hafnia_less_silica_eV": -1.367, "slab_gap_eV": 2.855, "highest_filled_state_shares": {"O": 0.95, "Si": 0.0, "Hf": 0.04, "V": 0.0, "Lu": 0.0}, "lowest_empty_state_shares": {"O": 0.24, "Si": 0.0, "Hf": 0.02, "V": 0.73, "Lu": 0.01}, "threshold_shift_V": -0.015, "largest_force_left_eV_per_angstrom": 0.081, "dopants": {"Lu": {"effective_coordination_number": 5.19, "oxygen_bond_angstrom": 2.196, "share_of_its_oxygens_on_Si": 0.32, "share_of_its_oxygens_on_Hf": 0.26}, "V": {"effective_coordination_number": 3.81, "oxygen_bond_angstrom": 1.715, "share_of_its_oxygens_on_Si": 0.12, "share_of_its_oxygens_on_Hf": 0.35}}, "Si_O_Si_bridges": 45, "oxygens_on_one_Si": 6, "O_O_bonds": 0}, "structure_from_the_learned_potentials": {"cell_angstrom": [10.5, 10.5, 30.0], "elements": "O O O O O O O O Si O Si O O O Si O Si O O Si O Si O O Si Si Si O O O Si O O O Si O Si O O O Si O O O O O O O O Si Si Si Si O Si O O O O Si O O Si O Si O Si O O O Si Si Hf O O Hf Hf O O O O Hf O O O O O Hf O Hf O O O O Hf O O Hf O Hf O Hf O O O O O O Hf O O O O Hf Hf Hf O Hf O O Hf O O O Hf O Hf O O O Hf Hf O O Hf O Hf O O O Hf O Hf O O O O O O O O V V Lu O O O O Lu Lu O V O O O O Lu V", "tags": "001010101101101100101000000111100101010101101000101000101111001110101011212122221212212111121121211212122211222212112122112122122122112111121211111111111111111111111111", "positions_angstrom": [[5.346, 7.885, 5.726], [6.791, 5.822, 6.127], [6.87, 9.746, 15.287], [0.037, 2.566, 6.942], [6.018, 5.579, 12.262], [3.437, 4.273, 8.361], [8.645, 5.31, 12.329], [1.665, 0.792, 5.974], [3.864, 8.666, 11.687], [6.772, 0.764, 10.916], [1.586, 2.216, 6.736], [7.244, 4.906, 10.11], [0.638, 9.367, 10.848], [2.336, 8.826, 7.472], [7.372, 10.299, 9.668], [1.727, 3.46, 10.128], [7.77, 0.373, 6.575], [4.191, 5.452, 6.102], [7.242, 3.144, 12.064], [1.474, 7.513, 7.949], [4.945, 1.98, 12.438], [8.383, 5.905, 6.396], [7.542, 0.557, 8.17], [5.347, 9.317, 7.922], [9.937, 8.491, 6.186], [5.214, 8.133, 9.037], [2.143, 9.734, 6.111], [0.477, 4.012, 12.256], [3.57, 5.745, 13.209], [4.127, 8.095, 10.18], [10.01, 10.497, 11.147], [5.153, 6.782, 8.122], [8.458, 3.424, 8.261], [2.314, 1.969, 12.197], [2.932, 2.97, 9.176], [3.818, 10.285, 11.615], [5.375, 6.476, 6.524], [4.3, 5.94, 18.914], [8.534, 5.994, 8.021], [2.419, 8.052, 12.038], [9.028, 3.075, 6.763], [6.945, 1.186, 13.766], [9.85, 4.89, 10.043], [8.937, 9.77, 6.276], [0.267, 6.716, 11.704], [9.098, 7.178, 5.649], [3.725, 9.862, 5.67], [1.899, 6.135, 7.169], [8.927, 10.133, 10.016], [8.52, 4.809, 9.132], [5.011, 6.411, 13.206], [2.922, 4.879, 6.93], [5.168, 9.394, 6.294], [10.449, 7.977, 7.64], [6.028, 0.599, 15.114], [0.84, 8.941, 5.407], [6.609, 8.815, 9.789], [0.057, 1.551, 10.97], [9.412, 10.368, 12.602], [1.086, 2.719, 11.418], [6.382, 10.398, 5.861], [2.355, 1.893, 8.122], [1.182, 7.86, 11.006], [3.934, 2.086, 10.1], [6.519, 1.715, 12.227], [8.192, 1.866, 6.066], [3.715, 1.41, 11.583], [2.261, 3.598, 6.138], [1.596, 7.287, 9.541], [8.988, 4.465, 5.912], [10.094, 5.255, 11.609], [7.252, 4.728, 11.726], [3.914, 2.372, 24.168], [10.461, 1.94, 14.865], [2.625, 4.125, 24.538], [0.295, 7.585, 19.156], [1.248, 4.123, 23.068], [0.126, 9.374, 22.772], [7.906, 5.867, 22.577], [7.9, 9.368, 22.577], [8.194, 3.285, 16.358], [3.911, 9.372, 24.169], [6.76, 7.707, 20.881], [5.379, 5.872, 22.77], [5.065, 7.622, 24.589], [6.75, 4.037, 20.88], [2.652, 9.372, 22.585], [5.484, 4.237, 19.134], [5.788, 7.45, 17.166], [0.287, 4.195, 19.101], [8.646, 0.633, 16.733], [7.87, 7.62, 24.53], [5.68, 6.284, 14.722], [4.461, 0.805, 14.979], [1.248, 7.624, 23.07], [9.573, 5.875, 18.912], [2.62, 0.622, 24.54], [2.887, 9.372, 20.467], [1.515, 7.611, 20.88], [3.916, 5.872, 24.166], [6.841, 9.443, 18.846], [6.5, 4.123, 23.063], [1.491, 0.594, 20.944], [10.311, 7.624, 24.593], [5.067, 4.122, 24.59], [2.622, 7.625, 24.541], [1.561, 5.818, 18.986], [9.311, 4.047, 20.598], [9.159, 9.372, 24.161], [2.656, 5.876, 22.584], [0.129, 2.374, 22.772], [5.375, 9.374, 22.773], [1.527, 4.138, 20.913], [9.161, 2.373, 24.162], [5.422, 0.615, 19.284], [0.254, 0.569, 19.275], [5.062, 0.623, 24.592], [2.841, 2.393, 20.463], [7.869, 0.624, 24.526], [10.309, 0.623, 24.59], [8.217, 5.852, 20.444], [2.476, 3.466, 15.232], [7.872, 4.125, 24.539], [6.198, 1.462, 16.571], [6.492, 0.624, 23.06], [7.903, 2.381, 22.578], [8.176, 9.342, 20.441], [0.132, 5.875, 22.777], [10.314, 4.121, 24.592], [6.732, 0.643, 20.87], [1.246, 0.623, 23.068], [9.161, 5.871, 24.164], [4.245, 2.267, 18.663], [0.666, 7.531, 17.12], [6.495, 7.624, 23.06], [4.02, 0.684, 20.713], [2.896, 5.874, 20.463], [3.446, 6.34, 16.122], [1.483, 9.432, 19.021], [2.654, 2.37, 22.586], [5.465, 7.632, 19.266], [5.376, 2.374, 22.772], [8.139, 2.392, 20.488], [6.8, 2.396, 18.873], [0.301, 6.404, 14.609], [9.466, 9.324, 18.748], [6.782, 5.855, 19.069], [9.662, 9.052, 15.416], [8.629, 6.946, 16.458], [4.043, 4.072, 20.56], [9.317, 2.244, 18.707], [10.104, 7.412, 15.81], [7.959, 2.074, 17.334], [9.044, 0.368, 14.506], [1.354, 2.328, 19.128], [0.445, 3.784, 17.049], [4.017, 7.643, 20.719], [9.299, 0.603, 20.678], [4.009, 2.318, 16.402], [7.864, 8.915, 16.938], [4.929, 7.987, 12.714], [5.068, 6.096, 16.346], [9.29, 7.642, 20.659], [1.955, 1.452, 16.749], [4.34, 9.424, 18.934], [5.222, 4.401, 16.945], [2.16, 5.487, 14.634], [1.071, 2.624, 15.943]]}, "structure_after_r2SCAN": {"cell_angstrom": [10.5, 10.5, 30.0], "elements": "O O O O O O O O Si O Si O O O Si O Si O O Si O Si O O Si Si Si O O O Si O O O Si O Si O O O Si O O O O O O O O Si Si Si Si O Si O O O O Si O O Si O Si O Si O O O Si Si Hf O O Hf Hf O O O O Hf O O O O O Hf O Hf O O O O Hf O O Hf O Hf O Hf O O O O O O Hf O O O O Hf Hf Hf O Hf O O Hf O O O Hf O Hf O O O Hf Hf O O Hf O Hf O O O Hf O Hf O O O O O O O O V V Lu O O O O Lu Lu O V O O O O Lu V", "tags": "001010101101101100101000000111100101010101101000101000101111001110101011212122221212212111121121211212122211222212112122112122122122112111121211111111111111111111111111", "positions_angstrom": [[5.346, 7.885, 5.726], [6.791, 5.822, 6.127], [6.655, 9.443, 15.07], [0.037, 2.566, 6.942], [5.977, 5.443, 12.208], [3.437, 4.273, 8.361], [8.635, 5.283, 12.316], [1.665, 0.792, 5.974], [3.875, 8.63, 11.704], [6.779, 0.735, 10.868], [1.586, 2.216, 6.736], [7.245, 4.845, 10.107], [0.675, 9.36, 10.778], [2.336, 8.826, 7.472], [7.387, 10.27, 9.641], [1.715, 3.432, 10.13], [7.77, 0.373, 6.575], [4.191, 5.452, 6.102], [7.328, 3.066, 12.084], [1.474, 7.513, 7.949], [4.977, 2.028, 12.37], [8.383, 5.905, 6.396], [7.542, 0.557, 8.17], [5.347, 9.317, 7.922], [9.937, 8.491, 6.186], [5.214, 8.133, 9.037], [2.143, 9.734, 6.111], [0.526, 4.012, 12.277], [3.447, 5.58, 12.945], [4.131, 8.104, 10.18], [10.017, 10.448, 11.108], [5.153, 6.782, 8.122], [8.458, 3.424, 8.261], [2.331, 1.934, 12.188], [2.932, 2.97, 9.176], [3.89, 10.258, 11.654], [5.375, 6.476, 6.524], [4.008, 5.531, 18.744], [8.534, 5.994, 8.021], [2.409, 8.062, 12.036], [9.028, 3.075, 6.763], [6.876, 0.991, 13.68], [9.852, 4.869, 10.052], [8.937, 9.77, 6.276], [0.281, 6.704, 11.698], [9.098, 7.178, 5.649], [3.725, 9.862, 5.67], [1.899, 6.135, 7.169], [8.952, 10.116, 9.955], [8.52, 4.809, 9.132], [4.889, 6.228, 13.097], [2.922, 4.879, 6.93], [5.168, 9.394, 6.294], [10.449, 7.977, 7.64], [5.864, 0.329, 14.918], [0.84, 8.941, 5.407], [6.628, 8.786, 9.766], [0.037, 1.525, 11.016], [9.388, 10.194, 12.526], [1.097, 2.676, 11.417], [6.382, 10.398, 5.861], [2.355, 1.893, 8.122], [1.197, 7.852, 10.987], [3.917, 2.048, 10.082], [6.535, 1.665, 12.185], [8.192, 1.866, 6.066], [3.741, 1.382, 11.575], [2.261, 3.598, 6.138], [1.61, 7.26, 9.533], [8.988, 4.465, 5.912], [10.087, 5.251, 11.614], [7.26, 4.647, 11.72], [3.621, 1.955, 24.012], [10.301, 1.605, 14.755], [2.332, 3.708, 24.382], [-0.01, 7.17, 19.012], [0.956, 3.707, 22.912], [-0.166, 8.958, 22.616], [7.613, 5.451, 22.422], [7.608, 8.952, 22.421], [8.016, 2.878, 16.222], [3.618, 8.955, 24.013], [6.463, 7.299, 20.724], [5.087, 5.456, 22.614], [4.772, 7.206, 24.433], [6.455, 3.631, 20.723], [2.36, 8.956, 22.43], [5.197, 3.825, 18.988], [5.444, 7.105, 17.018], [0.002, 3.779, 18.972], [8.404, 0.217, 16.637], [7.578, 7.204, 24.374], [5.449, 5.955, 14.634], [4.316, 0.585, 14.695], [0.955, 7.208, 22.914], [9.282, 5.451, 18.77], [2.327, 0.206, 24.384], [2.586, 8.958, 20.312], [1.222, 7.204, 20.727], [3.624, 5.455, 24.01], [6.54, 9.041, 18.682], [6.207, 3.707, 22.907], [1.197, 0.17, 20.795], [10.018, 7.208, 24.437], [4.774, 3.706, 24.435], [2.33, 7.208, 24.386], [1.271, 5.403, 18.847], [9.02, 3.632, 20.467], [8.866, 8.955, 24.005], [2.363, 5.459, 22.429], [-0.164, 1.958, 22.616], [5.082, 8.958, 22.617], [1.241, 3.715, 20.759], [8.868, 1.957, 24.006], [5.125, 0.202, 19.143], [-0.046, 0.148, 19.143], [4.77, 0.207, 24.437], [2.557, 1.981, 20.306], [7.576, 0.208, 24.37], [10.016, 0.207, 24.434], [7.922, 5.436, 20.289], [2.282, 3.178, 15.062], [7.579, 3.709, 24.383], [5.987, 1.118, 16.408], [6.199, 0.208, 22.905], [7.61, 1.965, 22.422], [7.877, 8.923, 20.283], [-0.161, 5.459, 22.621], [10.021, 3.705, 24.436], [6.435, 0.232, 20.713], [0.953, 0.207, 22.912], [8.868, 5.455, 24.008], [3.986, 1.876, 18.51], [0.375, 7.116, 16.989], [6.202, 7.207, 22.904], [3.725, 0.277, 20.562], [2.608, 5.462, 20.308], [3.141, 5.929, 15.845], [1.186, 9.02, 18.867], [2.362, 1.954, 22.43], [5.162, 7.223, 19.116], [5.084, 1.958, 22.616], [7.852, 1.982, 20.341], [6.537, 2.005, 18.711], [0.064, 6.036, 14.452], [9.164, 8.895, 18.6], [6.493, 5.446, 18.906], [9.424, 8.658, 15.272], [8.331, 6.568, 16.277], [3.752, 3.665, 20.403], [9.048, 1.844, 18.579], [9.837, 7.013, 15.665], [7.715, 1.68, 17.2], [8.88, 0.03, 14.432], [1.068, 1.892, 18.984], [0.226, 3.403, 16.93], [3.722, 7.226, 20.569], [8.999, 0.182, 20.538], [3.838, 2.02, 16.219], [7.555, 8.526, 16.761], [4.886, 7.839, 12.707], [4.74, 5.725, 16.206], [8.993, 7.226, 20.515], [1.842, 1.143, 16.576], [4.039, 9.014, 18.802], [4.924, 4.02, 16.78], [1.917, 5.1, 14.209], [0.912, 2.308, 15.81]]}, "run_times": ["melt and quench of 2 cells with the learned potential PET-MAD, 64 runs (168 atoms): 2,407 to 5,410 s each on 4 vCPUs (AMD EPYC, Intel Xeon).", "r²SCAN relaxation, 128 runs (168 atoms): 108 to 1,601 s each on 16 vCPUs (AMD EPYC, Intel Xeon).", "HSE06 single point, 4 runs (168 atoms): 664 to 1,218 s each on 16 vCPUs (AMD EPYC, Intel Xeon)."]}